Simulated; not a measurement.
{"property": "migration barrier of a dopant or an impurity", "host": "GaSb", "host_structure": "zinc-blende", "guest": "F", "defect": "interstitial F", "charge": -1, "unpaired_electrons": 0, "choice_of_charge": "A rough first look in r²SCAN tried the charges +1 and −1. This one was taken as the lowest of those over part of the gap. It needn't be the stable one at a given Fermi level.", "definition": "The highest point of the lowest path that was found on which the guest can travel without end in at least one direction, counted from the defect's lowest form (a form is a relaxed local minimum), at a fixed charge and spin. As for diffusion in equilibrium, the path needn't pass through that form, though a guest that starts there has to get out of it first. The guest may take a host atom's site while that atom stays beside it (within 3.3 Å for the lowest form, unless the path has a lower one, and about 4.7 Å on the way, or 0.3 Å more in the larger cell). It leaves out the energy to form the defect, and any trapping at others.", "method": "Plane-wave PAW DFT in our DFT code, on the host's r²SCAN lattice, with the supercell fixed and all atoms free. Forms were relaxed from many starts and joined by climbing-image elastic bands, in r²SCAN at 420 eV, in 64 sites with 2×2×2 k-points. The search then went on from its low forms and hops in 128 sites with one mean-value k-point. In all it took 51 relaxations and 21 bands in r²SCAN. r²SCAN's barrier is from single points on the deciding structures, at 520 eV with 2×2×2 k-points. HSE06's adds to each of those the change from r²SCAN to HSE06 in the 64-site cell, where both relaxed the forms and the bands. HSE06 had no search of its own. The barrier has no spin polarisation. Single points at 420 eV, with the searches' k-points, then tested the lowest form and the highest saddle against r²SCAN's triplet and, if that lay under 2.5 eV above, against a start with opposite spins. Warnings about magnetism can come from those. A charged cell has a uniform background, and no correction, which would nearly cancel in a barrier. There is no zero-point, thermal, spin–orbit or added dispersion term.", "known_errors": "Against measured barriers of interstitials, r²SCAN missed 13 in covalent semiconductors, mostly silicon, by 0.11 eV on average (at worst 0.75 too low); 5 of H, Li and He in TiO₂, SnO₂ and In₂O₃ by 0.42 eV on average (at worst 1.15 too low); and 10 loosely measured ones, most in nitrides, by 0.43 eV on average (at worst 1.15 too low). HSE06 did about as well. None was of a halogen or in HfO₂, ZrO₂ or Al₂O₃, and a measured barrier can include trapping or be along a harder direction. The search can miss a lower form or path. A second one, with other random starts and twice the effort, moved 3 of 97 barriers by over 0.1 eV. VASP, on the same structures, came within 0.02 eV of 18 r²SCAN barriers of closed-shell defects in hosts with a gap, on average, and 0.11 at worst.", "migration_barrier_eV": {"r2SCAN": 0.68, "HSE06": 0.67}, "r2SCAN_barrier_is_for_travel": "in all three dimensions", "directions": {"about": "These are r²SCAN's as relaxed, and those by extent count from form A. Directions and planes are in the conventional cell, and stand for their equivalents, which together may span more dimensions than one path does. All but the lowest had a lighter search, and so are upper bounds.", "r2SCAN_barriers_by_extent_of_travel_eV": {"in all three dimensions": 0.66}}, "path": {"about": "Structures and energies here are r²SCAN's as relaxed, before the final single points, and energies count from form A. A letter stands for all of a form's copies by symmetry, and a hop may be taken either way. Up to five of the lowest forms are listed, with those on the path. Other atoms than those named may lie well off their sites.", "forms": {"A": {"r2SCAN_energy_eV": 0.0, "is": "F between the sites. Nearest to the guest are 1 Ga at 2.04 Å."}, "B": {"r2SCAN_energy_eV": 0.33, "is": "F between the sites. Nearest to the guest are 4 Sb at 2.60 to 2.67 Å and 6 Ga at 3.03 to 3.09 Å."}}, "hops": [{"hop": 1, "between": ["A", "B"], "largest_moves": "F by 2.6 Å", "r2SCAN_energies_along_it_eV": [0.0, 0.0, 0.03, 0.45, 0.66, 0.47, 0.34], "is_the_highest": true}], "a_sequence_of_hops_that_repeats": [1, 1], "at_the_highest_saddle": "Nearest to the guest are 3 Ga at 2.50 to 2.55 Å and 3 Sb at 2.62 to 2.63 Å."}, "r2SCAN_as_relaxed_by_sites_in_the_supercell_eV": {"64": 0.68, "128": 0.66, "64, for the larger cell's form and saddle": 0.68}, "structures": {"about": "The cells are the host's r²SCAN ones. The atoms are those within 4.5 Å of the guest, in Å from it, as r²SCAN relaxed them. The saddle needn't lie beside the lowest form.", "space_group": "F-43m (216)", "conventional_cell_ang": [[6.132, 0.0, 0.0], [0.0, 6.132, 0.0], [0.0, 0.0, 6.132]], "supercell_ang": [[0.0, 12.265, 12.265], [12.265, 0.0, 12.265], [12.265, 12.265, 0.0]], "lowest_form": ["F 0.00 0.00 0.00", "Ga -1.19 -1.16 -1.18", "Ga 1.56 -1.41 1.58", "Ga 1.58 1.61 -1.44", "Ga -1.46 1.62 1.61", "Sb 0.10 -3.06 0.12", "Sb 0.10 0.14 -3.08", "Sb -3.08 0.14 0.12", "Sb 3.16 0.10 0.08", "Sb 0.07 0.11 3.17", "Sb 0.07 3.18 0.09"], "highest_saddle": ["F 0.00 0.00 0.00", "Ga 0.61 2.34 -0.62", "Ga 0.61 -0.62 2.35", "Ga -2.39 -0.63 -0.63", "Sb -0.98 0.96 -2.23", "Sb -0.98 -2.23 0.96", "Sb 2.25 0.97 0.97", "Sb 2.10 -2.11 -2.11", "Ga 3.68 -0.59 -0.59", "Ga 0.57 -0.60 -3.69", "Ga 0.58 -3.69 -0.60", "Sb -0.90 3.94 0.89", "Sb -0.90 0.89 3.94", "Sb -3.96 0.89 0.89", "Ga -2.45 2.43 2.43"]}, "warnings_in_any_run_including_those_set_aside": {"cutoff_below_recommended": "The cutoff of 420 eV is below the recommended 500 eV.", "neb_end_point": "The last end point has a residual force of 0.142 eV/Å, so the barrier from this end point is underestimated.", "lost_moment": "An atom or the cell lost its initial magnetic moment."}, "run_times": ["a first look at one charge, with several r²SCAN relaxations side by side, in our DFT code (65 atoms): 1,352 s on 16 vCPUs (AMD EPYC).", "a stretch of the search, which is many r²SCAN relaxations and elastic bands, in our DFT code, 3 runs (65 to 129 atoms): 1,445 to 6,164 s each on 16 vCPUs (AMD EPYC).", "r²SCAN single point, in our DFT code, 2 runs (65 atoms): 80 to 107 s each on 16 vCPUs (AMD EPYC).", "r²SCAN single point, at the higher cutoff and on the finer mesh, in our DFT code, 2 runs (129 atoms): 265 s each on 16 vCPUs (AMD EPYC).", "relaxations in r²SCAN and then in HSE06, in our DFT code (65 atoms): 331 s on 16 vCPUs (AMD EPYC).", "elastic bands in r²SCAN and then in HSE06, with their ends' relaxations, in our DFT code (65 atoms): 818 s on 32 vCPUs (AMD EPYC).", "HSE06 single point, in our DFT code (65 atoms): 325 s on 16 vCPUs (AMD EPYC).", "r²SCAN single points that test a closed shell against spin-polarised states, in our DFT code (129 atoms): 463 s on 16 vCPUs (AMD EPYC).", "r²SCAN and HSE06 single points that test a closed shell against spin-polarised states, in our DFT code, 2 runs (65 atoms): 1,325 to 2,230 s each on 16 vCPUs (AMD EPYC)."]}